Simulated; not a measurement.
{"material": "amorphous Hf₀.₇Nb₀.₃O₁.₈₄N₀.₂ on GaN", "family": "amorphous insulators on GaN and silicon carbide", "design": {"channel": "GaN", "host": "Hf", "guest": "Nb", "share": 0.3, "nitrogen": 0.1}, "what": "one periodic stack of amorphous Hf₀.₇Nb₀.₃O₁.₈₄N₀.₂ and GaN(0001), with two interfaces", "formula": "Ga120Hf24Nb10H18N128O70", "method": "Quenched from the melt with the learned potential PET-MAD, and partly relaxed in r²SCAN with the channel's inner planes held. The barriers use this stack's line-up, HSE06 edges for the channel, and dielectric-dependent PBE0 edges for the vibrating glass. The channel is two mirrored halves, whose backs are capped with hydrogen and face each other across a gap.", "check_against_measurements": {"summary": "Barriers for holes were compared with 18 photoemission values from three groups, mostly of simple oxides on GaN. A change of insulator within one group's values was 0.63 eV off, against 1.03 eV for predicting no change, but among the metal oxides alone it was hardly better than predicting no change. Barriers for electrons failed the same check (1.6 eV off, no better than no change), and oxynitrides, the interface's own dipole and the other properties are unchecked.", "properties": {"barrier for holes": {"bar": "missed, with an error in a change of 0.63 eV, where 0.5 was allowed and predicting no change gives 1.03", "least_change_taken_as_resolved": "0.65 eV"}}, "failed": {"barrier for electrons": "an error in a change of 1.63 eV, against a bar of 0.50 and 1.60 for predicting no change"}}, "known_limit": "Against 12 measured cases on GaN and SiC, ten of this method's conduction edges were within about 0.8 eV, as often high as low. MgO's was about 3 eV too low, and that of an oxide of Al and Ti 1.5 eV too high. So a change in the barrier for electrons between insulators was no better than predicting none.", "caveats": ["By our own rule, a cell is partly crystallised if its cations' strongest Bragg peak is over half a perfect crystal's. Glassy ones have 0.15 to 0.4 of it, and some lie between.", "The hybrid's gaps of these glasses can miss those of real films by about 2 eV either way. Silica's is 9.9 eV against a measured 8.9 (Afanas'ev and Stesmans, 2000), and MgO's barriers on GaN are 2.3 eV for holes and 0.1 for electrons, against a measured 1.2 and 2.8 (Supardan and colleagues, 2019)."], "against_photoemission": "This very pair wasn't compared. In the check's HfO₂ on GaN, the barrier for holes is 0.31 eV above the median of 2 series of measurements (whose values span 1.3 eV). Nitrogen moves the valence edge, and this design may miss by another amount.", "quench_ps": 13.8, "partly_crystallised": false, "strongest_bragg_peak_of_the_cations": 0.401, "barriers_ev": {"electrons": 0.711, "holes": 0.879}, "r2scan_gap_at_one_k_point_ev": 2.39, "largest_force_left_ev_angstrom": 0.111, "structure_from_learned_potential": {"lattice_angstrom": [[9.567, 5.524, 0.0], [-9.567, 5.524, 0.0], [0.0, 0.0, 44.579]], "sites_fractional": [["Ga", 0.0045, 0.502, 0.6278], ["Ga", 0.171, 0.8333, 0.6249], ["Ga", 0.0009, 0.0048, 0.6321], ["Ga", 0.1699, 0.3368, 0.6285], ["Ga", 0.3402, 0.6706, 0.6295], ["Ga", 0.3315, 0.1666, 0.6298], ["Ga", 0.5014, 0.5026, 0.6291], ["Ga", 0.67, 0.8361, 0.6287], ["Ga", 0.5025, 0.0052, 0.6327], ["Ga", 0.6729, 0.3342, 0.628], ["Ga", 0.8312, 0.666, 0.6276], ["Ga", 0.832, 0.1634, 0.6303], ["N", 0.1722, 0.6659, 0.6133], ["N", 0.3374, 0.0042, 0.6146], ["N", 0.1665, 0.168, 0.6152], ["N", 0.3364, 0.5014, 0.6143], ["N", 0.5043, 0.8407, 0.6157], ["N", 0.5019, 0.3338, 0.6164], ["N", 0.6667, 0.6679, 0.6142], ["N", 0.8359, 0.0008, 0.6149], ["N", 0.668, 0.1663, 0.6148], ["N", 0.8375, 0.5018, 0.6139], ["N", 0.0005, 0.8366, 0.6158], ["N", 0.9992, 0.3315, 0.6158], ["Ga", 0.1677, 0.6659, 0.5702], ["Ga", 0.3355, 0.0016, 0.5711], ["Ga", 0.1662, 0.1663, 0.5715], ["Ga", 0.3338, 0.5003, 0.5709], ["Ga", 0.5005, 0.835, 0.5718], ["Ga", 0.4999, 0.3332, 0.5716], ["Ga", 0.6663, 0.6669, 0.5707], ["Ga", 0.834, 0.0003, 0.5714], ["Ga", 0.6665, 0.1656, 0.5714], ["Ga", 0.8339, 0.5, 0.5705], ["Ga", 0.9996, 0.8347, 0.5714], ["Ga", 0.9994, 0.3324, 0.5714], ["N", 0.0, 0.5, 0.5568], ["N", 0.1667, 0.8333, 0.5568], ["N", 0.0, 0.0, 0.5568], ["N", 0.1667, 0.3333, 0.5568], ["N", 0.3333, 0.6667, 0.5568], ["N", 0.3333, 0.1667, 0.5568], ["N", 0.5, 0.5, 0.5568], ["N", 0.6667, 0.8333, 0.5568], ["N", 0.5, 0.0, 0.5568], ["N", 0.6667, 0.3333, 0.5568], ["N", 0.8333, 0.6667, 0.5568], ["N", 0.8333, 0.1667, 0.5568], ["Ga", 0.0, 0.5, 0.5129], ["Ga", 0.1667, 0.8333, 0.5129], ["Ga", 0.0, 0.0, 0.5129], ["Ga", 0.1667, 0.3333, 0.5129], ["Ga", 0.3333, 0.6667, 0.5129], ["Ga", 0.3333, 0.1667, 0.5129], ["Ga", 0.5, 0.5, 0.5129], ["Ga", 0.6667, 0.8333, 0.5129], ["Ga", 0.5, 0.0, 0.5129], ["Ga", 0.6667, 0.3333, 0.5129], ["Ga", 0.8333, 0.6667, 0.5129], ["Ga", 0.8333, 0.1667, 0.5129], ["N", 0.1667, 0.6667, 0.4985], ["N", 0.3333, 1.0, 0.4985], ["N", 0.1667, 0.1667, 0.4985], ["N", 0.3333, 0.5, 0.4985], ["N", 0.5, 0.8333, 0.4985], ["N", 0.5, 0.3333, 0.4985], ["N", 0.6667, 0.6667, 0.4985], ["N", 0.8333, 1.0, 0.4985], ["N", 0.6667, 0.1667, 0.4985], ["N", 0.8333, 0.5, 0.4985], ["N", 0.0, 0.8333, 0.4985], ["N", 1.0, 0.3333, 0.4985], ["Ga", 0.1667, 0.6667, 0.4546], ["Ga", 0.3333, 1.0, 0.4546], ["Ga", 0.1667, 0.1667, 0.4546], ["Ga", 0.3333, 0.5, 0.4546], ["Ga", 0.5, 0.8333, 0.4546], ["Ga", 0.5, 0.3333, 0.4546], ["Ga", 0.6667, 0.6667, 0.4546], ["Ga", 0.8333, 1.0, 0.4546], ["Ga", 0.6667, 0.1667, 0.4546], ["Ga", 0.8333, 0.5, 0.4546], ["Ga", 0.0, 0.8333, 0.4546], ["Ga", 1.0, 0.3333, 0.4546], ["N", 0.0, 0.5, 0.4403], ["N", 0.1667, 0.8333, 0.4403], ["N", 0.0, 0.0, 0.4403], ["N", 0.1667, 0.3333, 0.4403], ["N", 0.3333, 0.6667, 0.4403], ["N", 0.3333, 0.1667, 0.4403], ["N", 0.5, 0.5, 0.4403], ["N", 0.6667, 0.8333, 0.4403], ["N", 0.5, 0.0, 0.4403], ["N", 0.6667, 0.3333, 0.4403], ["N", 0.8333, 0.6667, 0.4403], ["N", 0.8333, 0.1667, 0.4403], ["Ga", 0.0, 0.5, 0.3964], ["Ga", 0.1667, 0.8333, 0.3964], ["Ga", 0.0, 0.0, 0.3964], ["Ga", 0.1667, 0.3333, 0.3964], ["Ga", 0.3333, 0.6667, 0.3964], ["Ga", 0.3333, 0.1667, 0.3964], ["Ga", 0.5, 0.5, 0.3964], ["Ga", 0.6667, 0.8333, 0.3964], ["Ga", 0.5, 0.0, 0.3964], ["Ga", 0.6667, 0.3333, 0.3964], ["Ga", 0.8333, 0.6667, 0.3964], ["Ga", 0.8333, 0.1667, 0.3964], ["N", 0.1667, 0.6667, 0.382], ["N", 0.3333, 1.0, 0.382], ["N", 0.1667, 0.1667, 0.382], ["N", 0.3333, 0.5, 0.382], ["N", 0.5, 0.8333, 0.382], ["N", 0.5, 0.3333, 0.382], ["N", 0.6667, 0.6667, 0.382], ["N", 0.8333, 1.0, 0.382], ["N", 0.6667, 0.1667, 0.382], ["N", 0.8333, 0.5, 0.382], ["N", 0.0, 0.8333, 0.382], ["N", 1.0, 0.3333, 0.382], ["H", 0.3333, 1.0, 0.3591], ["H", 0.1667, 0.1667, 0.3591], ["H", 0.3333, 0.5, 0.3591], ["H", 0.5, 0.8333, 0.3591], ["H", 0.6667, 0.6667, 0.3591], ["H", 0.6667, 0.1667, 0.3591], ["H", 0.8333, 0.5, 0.3591], ["H", 0.0, 0.8333, 0.3591], ["H", 1.0, 0.3333, 0.3591], ["Ga", 0.0014, 0.4981, 0.0], ["Ga", 0.1692, 0.8329, 0.9992], ["Ga", 0.9979, 0.9963, 0.0015], ["Ga", 0.1686, 0.3359, 0.0018], ["Ga", 0.3393, 0.6711, 0.9967], ["Ga", 0.3353, 0.1656, 0.0026], ["Ga", 0.5028, 0.4996, 0.9977], ["Ga", 0.666, 0.8323, 0.0029], ["Ga", 0.5001, 0.0042, 0.0007], ["Ga", 0.6687, 0.3318, 0.9984], ["Ga", 0.8329, 0.6627, 0.0001], ["Ga", 0.8344, 0.17, 0.0019], ["N", 0.17, 0.6645, 0.0131], ["N", 0.3322, 0.9988, 0.0156], ["N", 0.1659, 0.1659, 0.0154], ["N", 0.3384, 0.5046, 0.0127], ["N", 0.4998, 0.8359, 0.0143], ["N", 0.5029, 0.3355, 0.0137], ["N", 0.667, 0.6649, 0.0145], ["N", 0.8328, 0.0007, 0.0152], ["N", 0.6671, 0.1678, 0.015], ["N", 0.8348, 0.4972, 0.0143], ["N", 0.0002, 0.8298, 0.0138], ["N", 0.002, 0.3333, 0.0154], ["Ga", 0.1677, 0.6662, 0.0573], ["Ga", 0.333, 0.9994, 0.0587], ["Ga", 0.1665, 0.1666, 0.0588], ["Ga", 0.3351, 0.5018, 0.0573], ["Ga", 0.499, 0.8334, 0.0581], ["Ga", 0.5012, 0.3345, 0.0578], ["Ga", 0.6666, 0.6656, 0.0582], ["Ga", 0.8335, 0.0004, 0.0588], ["Ga", 0.6663, 0.1671, 0.0584], ["Ga", 0.8335, 0.4991, 0.058], ["Ga", 0.0003, 0.8324, 0.058], ["Ga", 0.0004, 0.3336, 0.0588], ["N", 0.0, 0.5, 0.0726], ["N", 0.1667, 0.8333, 0.0726], ["N", 0.0, 0.0, 0.0726], ["N", 0.1667, 0.3333, 0.0726], ["N", 0.3333, 0.6667, 0.0726], ["N", 0.3333, 0.1667, 0.0726], ["N", 0.5, 0.5, 0.0726], ["N", 0.6667, 0.8333, 0.0726], ["N", 0.5, 0.0, 0.0726], ["N", 0.6667, 0.3333, 0.0726], ["N", 0.8333, 0.6667, 0.0726], ["N", 0.8333, 0.1667, 0.0726], ["Ga", 0.0, 0.5, 0.1165], ["Ga", 0.1667, 0.8333, 0.1165], ["Ga", 0.0, 0.0, 0.1165], ["Ga", 0.1667, 0.3333, 0.1165], ["Ga", 0.3333, 0.6667, 0.1165], ["Ga", 0.3333, 0.1667, 0.1165], ["Ga", 0.5, 0.5, 0.1165], ["Ga", 0.6667, 0.8333, 0.1165], ["Ga", 0.5, 0.0, 0.1165], ["Ga", 0.6667, 0.3333, 0.1165], ["Ga", 0.8333, 0.6667, 0.1165], ["Ga", 0.8333, 0.1667, 0.1165], ["N", 0.1667, 0.6667, 0.1309], ["N", 0.3333, 1.0, 0.1309], ["N", 0.1667, 0.1667, 0.1309], ["N", 0.3333, 0.5, 0.1309], ["N", 0.5, 0.8333, 0.1309], ["N", 0.5, 0.3333, 0.1309], ["N", 0.6667, 0.6667, 0.1309], ["N", 0.8333, 1.0, 0.1309], ["N", 0.6667, 0.1667, 0.1309], ["N", 0.8333, 0.5, 0.1309], ["N", 0.0, 0.8333, 0.1309], ["N", 1.0, 0.3333, 0.1309], ["Ga", 0.1667, 0.6667, 0.1748], ["Ga", 0.3333, 1.0, 0.1748], ["Ga", 0.1667, 0.1667, 0.1748], ["Ga", 0.3333, 0.5, 0.1748], ["Ga", 0.5, 0.8333, 0.1748], ["Ga", 0.5, 0.3333, 0.1748], ["Ga", 0.6667, 0.6667, 0.1748], ["Ga", 0.8333, 1.0, 0.1748], ["Ga", 0.6667, 0.1667, 0.1748], ["Ga", 0.8333, 0.5, 0.1748], ["Ga", 0.0, 0.8333, 0.1748], ["Ga", 1.0, 0.3333, 0.1748], ["N", 0.0, 0.5, 0.1891], ["N", 0.1667, 0.8333, 0.1891], ["N", 0.0, 0.0, 0.1891], ["N", 0.1667, 0.3333, 0.1891], ["N", 0.3333, 0.6667, 0.1891], ["N", 0.3333, 0.1667, 0.1891], ["N", 0.5, 0.5, 0.1891], ["N", 0.6667, 0.8333, 0.1891], ["N", 0.5, 0.0, 0.1891], ["N", 0.6667, 0.3333, 0.1891], ["N", 0.8333, 0.6667, 0.1891], ["N", 0.8333, 0.1667, 0.1891], ["Ga", 0.0, 0.5, 0.233], ["Ga", 0.1667, 0.8333, 0.233], ["Ga", 0.0, 0.0, 0.233], ["Ga", 0.1667, 0.3333, 0.233], ["Ga", 0.3333, 0.6667, 0.233], ["Ga", 0.3333, 0.1667, 0.233], ["Ga", 0.5, 0.5, 0.233], ["Ga", 0.6667, 0.8333, 0.233], ["Ga", 0.5, 0.0, 0.233], ["Ga", 0.6667, 0.3333, 0.233], ["Ga", 0.8333, 0.6667, 0.233], ["Ga", 0.8333, 0.1667, 0.233], ["N", 0.1667, 0.6667, 0.2474], ["N", 0.3333, 1.0, 0.2474], ["N", 0.1667, 0.1667, 0.2474], ["N", 0.3333, 0.5, 0.2474], ["N", 0.5, 0.8333, 0.2474], ["N", 0.5, 0.3333, 0.2474], ["N", 0.6667, 0.6667, 0.2474], ["N", 0.8333, 1.0, 0.2474], ["N", 0.6667, 0.1667, 0.2474], ["N", 0.8333, 0.5, 0.2474], ["N", 0.0, 0.8333, 0.2474], ["N", 1.0, 0.3333, 0.2474], ["H", 0.3333, 1.0, 0.2703], ["H", 0.1667, 0.1667, 0.2703], ["H", 0.3333, 0.5, 0.2703], ["H", 0.5, 0.8333, 0.2703], ["H", 0.6667, 0.6667, 0.2703], ["H", 0.6667, 0.1667, 0.2703], ["H", 0.8333, 0.5, 0.2703], ["H", 0.0, 0.8333, 0.2703], ["H", 1.0, 0.3333, 0.2703], ["O", 0.1314, 0.3668, 0.7259], ["N", 0.9912, 0.0066, 0.9587], ["Hf", 0.9574, 0.2246, 0.7537], ["Hf", 0.4266, 0.2197, 0.7568], ["O", 0.6102, 0.5941, 0.724], ["Hf", 0.9405, 0.7048, 0.813], ["O", 0.5221, 0.5173, 0.9555], ["O", 0.0814, 0.8597, 0.7126], ["O", 0.0727, 0.5658, 0.8538], ["O", 0.1302, 0.8286, 0.8359], ["O", 0.3863, 0.3404, 0.7855], ["Nb", 0.52, 0.6801, 0.6955], ["N", 0.8745, 0.5023, 0.9104], ["O", 0.1959, 0.583, 0.7771], ["O", 0.5754, 0.2845, 0.7208], ["O", 0.385, 0.705, 0.9548], ["O", 0.1839, 0.3559, 0.6704], ["O", 0.6707, 0.6201, 0.905], ["O", 0.6604, 0.0156, 0.8357], ["Hf", 0.0925, 0.2336, 0.8766], ["O", 0.6524, 0.7629, 0.8531], ["N", 0.6588, 0.3207, 0.9557], ["O", 0.3635, 0.0288, 0.9081], ["O", 0.1058, 0.626, 0.7239], ["O", 0.9755, 0.8019, 0.8965], ["Hf", 0.8255, 0.9735, 0.7028], ["O", 0.8548, 0.6399, 0.8546], ["Hf", 0.3244, 0.4725, 0.7596], ["Hf", 0.6197, 0.0354, 0.7913], ["Nb", 0.1615, 0.1636, 0.9448], ["O", 0.8075, 0.6446, 0.7772], ["O", 0.0603, 0.4091, 0.8953], ["O", 0.3761, 0.8071, 0.8564], ["Hf", 0.6856, 0.7337, 0.7614], ["O", 0.6999, 0.3418, 0.6696], ["O", 0.3567, 0.348, 0.7287], ["O", 0.2361, 0.2001, 0.8489], ["Hf", 0.3398, 0.8483, 0.9327], ["Hf", 0.2038, 0.2059, 0.8056], ["O", 0.2752, 0.4202, 0.8847], ["O", 0.4946, 0.6199, 0.7771], ["O", 0.7056, 0.9036, 0.7866], ["Nb", 0.2568, 0.7722, 0.7623], ["O", 0.8229, 0.6383, 0.6688], ["Hf", 0.3031, 0.9781, 0.6941], ["Hf", 0.1871, 0.5242, 0.6958], ["O", 0.1434, 0.3385, 0.7848], ["N", 0.5461, 0.303, 0.9023], ["Hf", 0.8267, 0.0081, 0.9386], ["O", 0.9227, 0.0112, 0.8638], ["Hf", 0.0003, 0.6798, 0.6906], ["Nb", 0.925, 0.3428, 0.9265], ["Nb", 0.0008, 0.6507, 0.8865], ["O", 0.0332, 0.5278, 0.6694], ["Hf", 0.3674, 0.1714, 0.8809], ["Hf", 0.198, 0.2239, 0.7006], ["Hf", 0.9402, 0.5544, 0.7566], ["O", 0.2668, 0.5368, 0.8353], ["Nb", 0.3197, 0.9042, 0.831], ["N", 0.3674, 0.6622, 0.6709], ["Hf", 0.0818, 0.457, 0.8151], ["O", 0.0204, 0.2521, 0.8355], ["O", 0.9424, 0.5201, 0.8025], ["O", 0.9976, 0.4589, 0.9593], ["O", 0.7813, 0.1082, 0.7272], ["O", 0.2672, 0.091, 0.7274], ["O", 0.2965, 0.1475, 0.6714], ["O", 0.5259, 0.5193, 0.671], ["O", 0.9921, 0.0306, 0.673], ["O", 0.1946, 0.8273, 0.9592], ["O", 0.3599, 0.6101, 0.7252], ["Hf", 0.5521, 0.6813, 0.9314], ["O", 0.2459, 0.0741, 0.7827], ["O", 0.189, 0.6998, 0.902], ["O", 0.5543, 0.1604, 0.7752], ["O", 0.8059, 0.6205, 0.9597], ["O", 0.6827, 0.8271, 0.6707], ["O", 0.6745, 0.8348, 0.9608], ["O", 0.5514, 0.9666, 0.9095], ["O", 0.0092, 0.0646, 0.787], ["O", 0.8335, 0.1715, 0.7917], ["O", 0.8014, 0.1364, 0.6713], ["O", 0.625, 0.8296, 0.7241], ["O", 0.9056, 0.3687, 0.7493], ["O", 0.7516, 0.2198, 0.9073], ["Hf", 0.5773, 0.8811, 0.8727], ["Nb", 0.5732, 0.1676, 0.9257], ["N", 0.094, 0.7822, 0.7724], ["O", 0.8811, 0.8452, 0.8242], ["O", 0.8268, 0.1698, 0.9597], ["O", 0.3119, 0.1607, 0.9614], ["O", 0.9765, 0.1765, 0.9153], ["Hf", 0.6692, 0.1761, 0.6959], ["Hf", 0.8613, 0.0261, 0.8194], ["Hf", 0.6543, 0.4721, 0.6975], ["O", 0.7301, 0.8728, 0.9033], ["O", 0.4854, 0.0194, 0.9598], ["O", 0.0329, 0.1099, 0.728], ["O", 0.1794, 0.8201, 0.6661], ["N", 0.3932, 0.8815, 0.7935], ["N", 0.4968, 0.0353, 0.675], ["Hf", 0.0745, 0.9556, 0.7507], ["O", 0.348, 0.8901, 0.7296], ["O", 0.8668, 0.8654, 0.7367], ["O", 0.1736, 0.3255, 0.96], ["Nb", 0.8216, 0.8004, 0.8695], ["Nb", 0.7032, 0.4906, 0.9302], ["Nb", 0.2489, 0.5711, 0.8761], ["O", 0.8373, 0.5552, 0.72], ["O", 0.4119, 0.0867, 0.8443], ["O", 0.4362, 0.6892, 0.8957], ["O", 0.1946, 0.1517, 0.9032]]}, "structure_after_r2scan": {"lattice_angstrom": [[9.567, 5.524, 0.0], [-9.567, 5.524, 0.0], [0.0, 0.0, 44.579]], "sites_fractional": [["Ga", 0.0045, 0.503, 0.6279], ["Ga", 0.1708, 0.8343, 0.6251], ["Ga", 0.0007, 0.006, 0.6321], ["Ga", 0.17, 0.3379, 0.6286], ["Ga", 0.3405, 0.6715, 0.6295], ["Ga", 0.3312, 0.1678, 0.6299], ["Ga", 0.5015, 0.5034, 0.629], ["Ga", 0.6698, 0.8368, 0.6285], ["Ga", 0.502, 0.0064, 0.6328], ["Ga", 0.6731, 0.3355, 0.6282], ["Ga", 0.8313, 0.6669, 0.6276], ["Ga", 0.8316, 0.1644, 0.6304], ["N", 0.1723, 0.6672, 0.6135], ["N", 0.3369, 0.0052, 0.6148], ["N", 0.1664, 0.1692, 0.6153], ["N", 0.3366, 0.5021, 0.6142], ["N", 0.5046, 0.8418, 0.6157], ["N", 0.502, 0.3347, 0.6164], ["N", 0.6667, 0.6687, 0.6142], ["N", 0.8358, 0.002, 0.615], ["N", 0.6679, 0.1676, 0.6149], ["N", 0.8378, 0.503, 0.614], ["N", 0.0005, 0.8375, 0.6158], ["N", 0.9993, 0.3326, 0.6158], ["Ga", 0.1678, 0.6661, 0.5704], ["Ga", 0.3355, 0.0018, 0.5712], ["Ga", 0.1662, 0.1665, 0.5715], ["Ga", 0.3338, 0.5004, 0.5709], ["Ga", 0.5006, 0.8353, 0.5718], ["Ga", 0.4999, 0.3333, 0.5717], ["Ga", 0.6663, 0.667, 0.5707], ["Ga", 0.834, 0.0005, 0.5715], ["Ga", 0.6664, 0.1658, 0.5715], ["Ga", 0.834, 0.5002, 0.5706], ["Ga", 0.9995, 0.8348, 0.5714], ["Ga", 0.9993, 0.3325, 0.5715], ["N", 0.0, 0.5, 0.5568], ["N", 0.1667, 0.8333, 0.5568], ["N", 0.0, 0.0, 0.5568], ["N", 0.1667, 0.3333, 0.5568], ["N", 0.3333, 0.6667, 0.5568], ["N", 0.3333, 0.1667, 0.5568], ["N", 0.5, 0.5, 0.5568], ["N", 0.6667, 0.8333, 0.5568], ["N", 0.5, 0.0, 0.5568], ["N", 0.6667, 0.3333, 0.5568], ["N", 0.8333, 0.6667, 0.5568], ["N", 0.8333, 0.1667, 0.5568], ["Ga", 0.0, 0.5, 0.5129], ["Ga", 0.1667, 0.8333, 0.5129], ["Ga", 0.0, 0.0, 0.5129], ["Ga", 0.1667, 0.3333, 0.5129], ["Ga", 0.3333, 0.6667, 0.5129], ["Ga", 0.3333, 0.1667, 0.5129], ["Ga", 0.5, 0.5, 0.5129], ["Ga", 0.6667, 0.8333, 0.5129], ["Ga", 0.5, 0.0, 0.5129], ["Ga", 0.6667, 0.3333, 0.5129], ["Ga", 0.8333, 0.6667, 0.5129], ["Ga", 0.8333, 0.1667, 0.5129], ["N", 0.1667, 0.6667, 0.4985], ["N", 0.3333, 1.0, 0.4985], ["N", 0.1667, 0.1667, 0.4985], ["N", 0.3333, 0.5, 0.4985], ["N", 0.5, 0.8333, 0.4985], ["N", 0.5, 0.3333, 0.4985], ["N", 0.6667, 0.6667, 0.4985], ["N", 0.8333, 1.0, 0.4985], ["N", 0.6667, 0.1667, 0.4985], ["N", 0.8333, 0.5, 0.4985], ["N", 0.0, 0.8333, 0.4985], ["N", 1.0, 0.3333, 0.4985], ["Ga", 0.1667, 0.6667, 0.4546], ["Ga", 0.3333, 1.0, 0.4546], ["Ga", 0.1667, 0.1667, 0.4546], ["Ga", 0.3333, 0.5, 0.4546], ["Ga", 0.5, 0.8333, 0.4546], ["Ga", 0.5, 0.3333, 0.4546], ["Ga", 0.6667, 0.6667, 0.4546], ["Ga", 0.8333, 1.0, 0.4546], ["Ga", 0.6667, 0.1667, 0.4546], ["Ga", 0.8333, 0.5, 0.4546], ["Ga", 0.0, 0.8333, 0.4546], ["Ga", 1.0, 0.3333, 0.4546], ["N", 0.0, 0.5, 0.4403], ["N", 0.1667, 0.8333, 0.4403], ["N", 0.0, 0.0, 0.4403], ["N", 0.1667, 0.3333, 0.4403], ["N", 0.3333, 0.6667, 0.4403], ["N", 0.3333, 0.1667, 0.4403], ["N", 0.5, 0.5, 0.4403], ["N", 0.6667, 0.8333, 0.4403], ["N", 0.5, 0.0, 0.4403], ["N", 0.6667, 0.3333, 0.4403], ["N", 0.8333, 0.6667, 0.4403], ["N", 0.8333, 0.1667, 0.4403], ["Ga", 0.0, 0.5, 0.3964], ["Ga", 0.1667, 0.8333, 0.3964], ["Ga", 0.0, 0.0, 0.3964], ["Ga", 0.1667, 0.3333, 0.3964], ["Ga", 0.3333, 0.6667, 0.3964], ["Ga", 0.3333, 0.1667, 0.3964], ["Ga", 0.5, 0.5, 0.3964], ["Ga", 0.6667, 0.8333, 0.3964], ["Ga", 0.5, 0.0, 0.3964], ["Ga", 0.6667, 0.3333, 0.3964], ["Ga", 0.8333, 0.6667, 0.3964], ["Ga", 0.8333, 0.1667, 0.3964], ["N", 0.1667, 0.6667, 0.382], ["N", 0.3333, 1.0, 0.382], ["N", 0.1667, 0.1667, 0.382], ["N", 0.3333, 0.5, 0.382], ["N", 0.5, 0.8333, 0.382], ["N", 0.5, 0.3333, 0.382], ["N", 0.6667, 0.6667, 0.382], ["N", 0.8333, 1.0, 0.382], ["N", 0.6667, 0.1667, 0.382], ["N", 0.8333, 0.5, 0.382], ["N", 0.0, 0.8333, 0.382], ["N", 1.0, 0.3333, 0.382], ["H", 0.3333, 1.0, 0.3591], ["H", 0.1667, 0.1667, 0.3591], ["H", 0.3333, 0.5, 0.3591], ["H", 0.5, 0.8333, 0.3591], ["H", 0.6667, 0.6667, 0.3591], ["H", 0.6667, 0.1667, 0.3591], ["H", 0.8333, 0.5, 0.3591], ["H", 0.0, 0.8333, 0.3591], ["H", 1.0, 0.3333, 0.3591], ["Ga", 0.9995, 0.4957, 0.9998], ["Ga", 0.1674, 0.831, 0.9991], ["Ga", 0.9952, 0.9944, 0.0013], ["Ga", 0.1667, 0.3337, 0.0017], ["Ga", 0.337, 0.6689, 0.9973], ["Ga", 0.3325, 0.1636, 0.0024], ["Ga", 0.5, 0.498, 0.9984], ["Ga", 0.6642, 0.8303, 0.0027], ["Ga", 0.498, 0.0019, 0.0006], ["Ga", 0.6664, 0.3298, 0.9983], ["Ga", 0.8301, 0.6598, 0.9997], ["Ga", 0.8318, 0.1673, 0.0015], ["N", 0.1677, 0.6623, 0.0132], ["N", 0.3304, 0.9971, 0.0155], ["N", 0.1638, 0.1639, 0.0154], ["N", 0.3356, 0.5024, 0.0133], ["N", 0.4986, 0.8344, 0.0144], ["N", 0.5008, 0.3332, 0.0137], ["N", 0.6656, 0.6634, 0.0146], ["N", 0.8306, 0.9988, 0.0153], ["N", 0.6651, 0.1659, 0.0149], ["N", 0.8331, 0.4951, 0.0142], ["N", 0.9979, 0.8274, 0.0135], ["N", 0.9995, 0.3308, 0.0153], ["Ga", 0.1672, 0.6659, 0.0573], ["Ga", 0.3328, 0.9993, 0.0586], ["Ga", 0.1662, 0.1664, 0.0587], ["Ga", 0.3345, 0.5014, 0.0576], ["Ga", 0.499, 0.8334, 0.0581], ["Ga", 0.5009, 0.3341, 0.0578], ["Ga", 0.6666, 0.6656, 0.0582], ["Ga", 0.8332, 0.0003, 0.0587], ["Ga", 0.6661, 0.1669, 0.0583], ["Ga", 0.8332, 0.499, 0.0578], ["Ga", 0.9999, 0.8321, 0.0578], ["Ga", 1.0, 0.3333, 0.0586], ["N", 0.0, 0.5, 0.0726], ["N", 0.1667, 0.8333, 0.0726], ["N", 0.0, 0.0, 0.0726], ["N", 0.1667, 0.3333, 0.0726], ["N", 0.3333, 0.6667, 0.0726], ["N", 0.3333, 0.1667, 0.0726], ["N", 0.5, 0.5, 0.0726], ["N", 0.6667, 0.8333, 0.0726], ["N", 0.5, 0.0, 0.0726], ["N", 0.6667, 0.3333, 0.0726], ["N", 0.8333, 0.6667, 0.0726], ["N", 0.8333, 0.1667, 0.0726], ["Ga", 0.0, 0.5, 0.1165], ["Ga", 0.1667, 0.8333, 0.1165], ["Ga", 0.0, 0.0, 0.1165], ["Ga", 0.1667, 0.3333, 0.1165], ["Ga", 0.3333, 0.6667, 0.1165], ["Ga", 0.3333, 0.1667, 0.1165], ["Ga", 0.5, 0.5, 0.1165], ["Ga", 0.6667, 0.8333, 0.1165], ["Ga", 0.5, 0.0, 0.1165], ["Ga", 0.6667, 0.3333, 0.1165], ["Ga", 0.8333, 0.6667, 0.1165], ["Ga", 0.8333, 0.1667, 0.1165], ["N", 0.1667, 0.6667, 0.1309], ["N", 0.3333, 1.0, 0.1309], ["N", 0.1667, 0.1667, 0.1309], ["N", 0.3333, 0.5, 0.1309], ["N", 0.5, 0.8333, 0.1309], ["N", 0.5, 0.3333, 0.1309], ["N", 0.6667, 0.6667, 0.1309], ["N", 0.8333, 1.0, 0.1309], ["N", 0.6667, 0.1667, 0.1309], ["N", 0.8333, 0.5, 0.1309], ["N", 0.0, 0.8333, 0.1309], ["N", 1.0, 0.3333, 0.1309], ["Ga", 0.1667, 0.6667, 0.1748], ["Ga", 0.3333, 1.0, 0.1748], ["Ga", 0.1667, 0.1667, 0.1748], ["Ga", 0.3333, 0.5, 0.1748], ["Ga", 0.5, 0.8333, 0.1748], ["Ga", 0.5, 0.3333, 0.1748], ["Ga", 0.6667, 0.6667, 0.1748], ["Ga", 0.8333, 1.0, 0.1748], ["Ga", 0.6667, 0.1667, 0.1748], ["Ga", 0.8333, 0.5, 0.1748], ["Ga", 0.0, 0.8333, 0.1748], ["Ga", 1.0, 0.3333, 0.1748], ["N", 0.0, 0.5, 0.1891], ["N", 0.1667, 0.8333, 0.1891], ["N", 0.0, 0.0, 0.1891], ["N", 0.1667, 0.3333, 0.1891], ["N", 0.3333, 0.6667, 0.1891], ["N", 0.3333, 0.1667, 0.1891], ["N", 0.5, 0.5, 0.1891], ["N", 0.6667, 0.8333, 0.1891], ["N", 0.5, 0.0, 0.1891], ["N", 0.6667, 0.3333, 0.1891], ["N", 0.8333, 0.6667, 0.1891], ["N", 0.8333, 0.1667, 0.1891], ["Ga", 0.0, 0.5, 0.233], ["Ga", 0.1667, 0.8333, 0.233], ["Ga", 0.0, 0.0, 0.233], ["Ga", 0.1667, 0.3333, 0.233], ["Ga", 0.3333, 0.6667, 0.233], ["Ga", 0.3333, 0.1667, 0.233], ["Ga", 0.5, 0.5, 0.233], ["Ga", 0.6667, 0.8333, 0.233], ["Ga", 0.5, 0.0, 0.233], ["Ga", 0.6667, 0.3333, 0.233], ["Ga", 0.8333, 0.6667, 0.233], ["Ga", 0.8333, 0.1667, 0.233], ["N", 0.1667, 0.6667, 0.2474], ["N", 0.3333, 1.0, 0.2474], ["N", 0.1667, 0.1667, 0.2474], ["N", 0.3333, 0.5, 0.2474], ["N", 0.5, 0.8333, 0.2474], ["N", 0.5, 0.3333, 0.2474], ["N", 0.6667, 0.6667, 0.2474], ["N", 0.8333, 1.0, 0.2474], ["N", 0.6667, 0.1667, 0.2474], ["N", 0.8333, 0.5, 0.2474], ["N", 0.0, 0.8333, 0.2474], ["N", 1.0, 0.3333, 0.2474], ["H", 0.3333, 1.0, 0.2703], ["H", 0.1667, 0.1667, 0.2703], ["H", 0.3333, 0.5, 0.2703], ["H", 0.5, 0.8333, 0.2703], ["H", 0.6667, 0.6667, 0.2703], ["H", 0.6667, 0.1667, 0.2703], ["H", 0.8333, 0.5, 0.2703], ["H", 0.0, 0.8333, 0.2703], ["H", 1.0, 0.3333, 0.2703], ["O", 0.1312, 0.3685, 0.7259], ["N", 0.9847, 0.0041, 0.9588], ["Hf", 0.956, 0.2264, 0.7538], ["Hf", 0.4242, 0.222, 0.757], ["O", 0.6115, 0.5982, 0.7239], ["Hf", 0.9372, 0.7049, 0.8129], ["O", 0.5107, 0.5127, 0.9567], ["O", 0.0796, 0.8595, 0.7132], ["O", 0.0654, 0.5595, 0.8536], ["O", 0.1223, 0.8231, 0.838], ["O", 0.3845, 0.3434, 0.7857], ["Nb", 0.5196, 0.6828, 0.6954], ["N", 0.8695, 0.4967, 0.9097], ["O", 0.1903, 0.5841, 0.7775], ["O", 0.5724, 0.2851, 0.7205], ["O", 0.3806, 0.7012, 0.9557], ["O", 0.1832, 0.3582, 0.6703], ["O", 0.6572, 0.6071, 0.9057], ["O", 0.6587, 0.0116, 0.8361], ["Hf", 0.0886, 0.2279, 0.8764], ["O", 0.6409, 0.7511, 0.8537], ["N", 0.6541, 0.3145, 0.9558], ["O", 0.3605, 0.0236, 0.9082], ["O", 0.1068, 0.6295, 0.7239], ["O", 0.9631, 0.7934, 0.8964], ["Hf", 0.8244, 0.9768, 0.7027], ["O", 0.8465, 0.6342, 0.8539], ["Hf", 0.3239, 0.4755, 0.7598], ["Hf", 0.6186, 0.0379, 0.7917], ["Nb", 0.1548, 0.1594, 0.9445], ["O", 0.8083, 0.6501, 0.7766], ["O", 0.0556, 0.4051, 0.895], ["O", 0.3706, 0.8017, 0.8562], ["Hf", 0.6849, 0.7376, 0.761], ["O", 0.6987, 0.3439, 0.6697], ["O", 0.3579, 0.3519, 0.7288], ["O", 0.2337, 0.1971, 0.8488], ["Hf", 0.335, 0.8399, 0.9325], ["Hf", 0.2021, 0.2081, 0.8057], ["O", 0.2707, 0.4159, 0.8849], ["O", 0.494, 0.6239, 0.777], ["O", 0.7049, 0.9086, 0.7858], ["Nb", 0.2569, 0.7761, 0.7624], ["O", 0.8226, 0.6409, 0.6689], ["Hf", 0.3021, 0.9821, 0.6941], ["Hf", 0.1869, 0.5261, 0.6959], ["O", 0.1403, 0.3388, 0.7845], ["N", 0.5428, 0.2958, 0.9026], ["Hf", 0.8204, 0.0039, 0.9376], ["O", 0.9167, 0.0085, 0.8638], ["Hf", 0.9996, 0.6815, 0.6906], ["Nb", 0.9198, 0.3392, 0.9263], ["Nb", 0.9954, 0.6472, 0.8858], ["O", 0.0339, 0.5309, 0.6694], ["Hf", 0.364, 0.1658, 0.881], ["Hf", 0.1973, 0.2273, 0.7009], ["Hf", 0.9422, 0.5575, 0.7563], ["O", 0.2595, 0.531, 0.8352], ["Nb", 0.3125, 0.8986, 0.8311], ["N", 0.3664, 0.6643, 0.6709], ["Hf", 0.0749, 0.4537, 0.8147], ["O", 0.0192, 0.2492, 0.8352], ["O", 0.9382, 0.5214, 0.8022], ["O", 0.9944, 0.4543, 0.9592], ["O", 0.7802, 0.1104, 0.7274], ["O", 0.264, 0.0947, 0.7272], ["O", 0.2962, 0.1509, 0.6713], ["O", 0.525, 0.5206, 0.6709], ["O", 0.9914, 0.0327, 0.673], ["O", 0.1924, 0.8216, 0.9592], ["O", 0.3595, 0.6116, 0.7251], ["Hf", 0.546, 0.6744, 0.9319], ["O", 0.2454, 0.0771, 0.7827], ["O", 0.1813, 0.695, 0.9019], ["O", 0.5515, 0.1615, 0.7752], ["O", 0.7975, 0.6127, 0.9596], ["O", 0.6811, 0.8288, 0.6705], ["O", 0.6722, 0.8308, 0.9607], ["O", 0.5498, 0.9626, 0.9097], ["O", 0.0074, 0.0638, 0.7874], ["O", 0.8332, 0.1761, 0.7923], ["O", 0.8006, 0.1398, 0.6714], ["O", 0.623, 0.8324, 0.724], ["O", 0.9065, 0.3715, 0.7494], ["O", 0.7486, 0.2129, 0.907], ["Hf", 0.5712, 0.8749, 0.8726], ["Nb", 0.5691, 0.1595, 0.9257], ["N", 0.0954, 0.7857, 0.7733], ["O", 0.8727, 0.8417, 0.8243], ["O", 0.8183, 0.1627, 0.9596], ["O", 0.3033, 0.1533, 0.9615], ["O", 0.9761, 0.1729, 0.9158], ["Hf", 0.6675, 0.1783, 0.6961], ["Hf", 0.86, 0.0286, 0.8196], ["Hf", 0.6533, 0.474, 0.6977], ["O", 0.7241, 0.8658, 0.903], ["O", 0.4813, 0.0128, 0.9597], ["O", 0.0315, 0.1128, 0.7282], ["O", 0.1776, 0.8245, 0.6663], ["N", 0.3924, 0.8821, 0.794], ["N", 0.4959, 0.0374, 0.675], ["Hf", 0.0732, 0.9581, 0.7506], ["O", 0.3475, 0.898, 0.7302], ["O", 0.8656, 0.8689, 0.7363], ["O", 0.1693, 0.3216, 0.9602], ["Nb", 0.8138, 0.7937, 0.8685], ["Nb", 0.6993, 0.4827, 0.9296], ["Nb", 0.2424, 0.5652, 0.8759], ["O", 0.8369, 0.555, 0.7199], ["O", 0.4094, 0.0799, 0.8449], ["O", 0.427, 0.6861, 0.897], ["O", 0.1913, 0.1472, 0.903]]}, "definitions": "The barrier for holes is the channel's valence edge less the insulator's, and that for electrons is the insulator's conduction edge less the channel's. By our own rule, the glass's valence edge passes over one filled level for every 20 anions, which in oxides usually puts it 0.2 to 0.7 eV under the highest, and with nitrogen can put it further. Its conduction edge passes over up to as many empty levels that are spread over fewer than ten atoms.", "run_times": ["r²SCAN and HSE06 on the channel's crystal (4 atoms): 11 s on 16 vCPUs (Intel Xeon).", "melt, quench and vibrations of the glass with PET-MAD, 6 runs (101 atoms): 1,010 to 2,439 s each on 4 vCPUs (AMD EPYC, Intel Xeon).", "r²SCAN relaxation of the glass in the DFT code, 6 runs (101 atoms): 142 to 716 s each on 16 vCPUs (AMD EPYC, Intel Xeon).", "levels of the glass in the DFT code, once with HSE06 and twice with dielectric-dependent PBE0, 6 runs (101 atoms): 367 to 940 s each on 16 vCPUs (AMD EPYC, Intel Xeon).", "melt and quench of the insulator on the channel with PET-MAD, 10 runs (280 atoms): 668 to 1,831 s each on 16 vCPUs (AMD EPYC, Intel Xeon).", "r²SCAN relaxation of the stack in the DFT code, 10 runs (370 atoms): 425 to 1,279 s each on 16 vCPUs (Intel Xeon)."]}